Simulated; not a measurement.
{"formula": "YPd2Ga5", "space_group": "Immm", "property": "optical response and colour of a metal", "method": {"name": "r²SCAN", "program": "dft", "known_error": "In our tests on 21 metals, its reflectance near 633 nm missed the measured one by 4 percentage points in the median, but by 19 to 28 in copper, TiN and AuAl₂, and in an earlier test by 38 in VN."}, "notes": ["The spectrum is that of independent particles, without local fields or spin–orbit coupling. The free electrons' damping isn't calculated, but taken as 0.1 eV. The transitions between bands are smeared by 0.1 eV, and their lifetimes, which would smooth peaks and dips, are left out.", "A reflectance is a flat surface's at normal incidence, and the colour is that of its mirror reflection in daylight. They and ε are means over polarisations. The film is free-standing and has that mean ε, and the sunlight is AM1.5G. The sphere is far smaller than the wavelength, and a value for a range is a mean over photon energy.", "The lowest plasmon is taken as the first energy at which ε₁ rises through zero with an ε₂ under 2, or under 5 if that zero is sharp. The strongest peak of energy loss can lie far higher. Over 8 eV ε₁ often grazes zero, so the plasmon can be many eV wide, and another zero could have counted. Its energy hasn't been tested against measurement."], "structure": {"cell": {"a": 3.966, "b": 7.23, "c": 9.831}, "sites": [["Y", "2a", 0, 0, 0], ["Pd", "4j", 0.5, 0, 0.2497], ["Ga", "2d", 0.5, 0, 0.5], ["Ga", "8l", 0, 0.1914, 0.3591]], "relaxed_in": "r²SCAN", "starting_structure": "a calculated one from the Alexandria database"}, "values": {"unscreened_plasma_energy_of_free_electrons_eV": 5.26, "least_unscreened_plasma_energy_over_polarisations_eV": 4.94, "polarisation_of_plasmon_and_onset": "along a", "lowest_plasmon_eV": 14.13, "interband_onset_eV": null, "reflectance_percent": {"450 nm": 63, "550 nm": 63, "633 nm": 61, "650 nm": 61}, "permittivity_at_633_nm": {"ε1": -2.6, "ε2": 29}, "interband_ε2": {"0.5 eV": 47, "0.75 eV": 43, "1 eV": 31, "1.25 eV": 30, "1.5 eV": 29, "2 eV": 28, "3 eV": 14, "5 eV": 6.2}, "plasmonic_quality_−ε1/ε2_at_633_nm": 0.09, "colour_CIELAB": {"L*": 83, "a*": -2, "b*": 0, "C*": 2}, "sunlight_absorbed_by_an_opaque_piece_percent": 36, "daylight_through_a_10_nm_film_percent": 15, "width_of_hyperbolic_range_eV": 0.0, "absorption_of_a_small_sphere_in_water_um2_per_um3": {"400 to 700 nm": 13, "700 to 1350 nm": 4.5}, "mean_interband_ε2_from_800_to_2500_nm": 35}, "ground_state": {"method": "r²SCAN", "program": "dft", "energy_above_hull_meV_per_atom": 67, "magnetic_order": "none"}, "notes_on_the_results": {"notes": ["The free electrons' plasma energy is 5.26 eV (5.5 along a, 4.9 along b and 5.3 along c). The plasmon is given for light polarised along a, where the crystal conducts best. That polarisation's ε₁ first rises through zero at 1.53 eV, but with an ε₂ of 25 that is too damped to count as a plasmon. The lowest zero that is sharp, or has little loss, is the plasmon at 14.13 eV.", "For light polarised along a, the ε₂ of the transitions between bands is already over 1 at 0.3 eV, the lowest energy that is looked at, so no onset is given. A clear window, in which it stays under 1 just above the plasmon, is looked for only where the plasmon lies under 5 eV.", "At 633 nm, depending on the polarisation, it reflects 60% along a, 62% along b and 60% along c, a contrast of 2 points.", "The absorption of a small sphere of it in water has no strong, clear peak between 0.5 and 5 eV, but rises to 86 μm² per μm³ by 5 eV. The sphere's plasmon needs ε₁ near −3.5 and a small ε₂.", "From 1.07 eV to 1.77 eV, ε₁ is negative for one polarisation and positive for another. But to count as hyperbolic it has to be larger in size than ε₂ in both, and no such range is 0.05 eV wide. Within that stretch it comes nearest at 1.36 eV, where ε is −8.9 + 28i along a, 7.3 + 33i along b and −1.8 + 27i along c."]}, "run_times": {"this_property": ["r²SCAN single point with independent-particle optics (8 atoms, 540 k-points, 270-point k-mesh for the optics, 115 bands, k·p interpolation between the k-points): 2.2 min on 4 vCPUs (Intel Xeon)."]}}